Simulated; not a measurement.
{"formula": "Y5P4O", "space_group": "I4", "property": "electric field gradients and quadrupole couplings", "method": {"name": "r²SCAN", "program": "dft", "known_error": "In our tests on 74 crystals, 83 quadrupole couplings of various elements lay typically 10% from the measured ones, and within 25% four times in five, though small ones can be far off."}, "notes": ["The gradients are for atoms at rest. Vzz is the tensor's principal value of largest size. A coupling is the size of eQVzz/h, for the isotope's tabulated quadrupole moment Q (Stone, IAEA, INDC(NDS)-0833, 2021). A site's number counts its element's sites in the structure's order."], "caution": "Some of these results are doubtful; see the notes after them.", "structure": {"cell": {"a": 8.725, "c": 5.623}, "sites": [["Y", "2a", 0, 0, 0], ["Y", "8c", 0.0976, 0.2904, 0.4429], ["P", "8c", 0.0964, 0.2992, 0.9429], ["O", "2a", 0, 0, 0.3929]], "relaxed_in": "r²SCAN", "starting_structure": "a calculated one from the Alexandria database"}, "values": {"sites": {"Y1": {"Vzz_1e21_V_per_m2": 7.13, "asymmetry": 0.0}, "Y2": {"Vzz_1e21_V_per_m2": 6.18, "asymmetry": 0.28}, "P": {"Vzz_1e21_V_per_m2": 0.66, "asymmetry": 0.55}, "O": {"Vzz_1e21_V_per_m2": -2.55, "asymmetry": 0.0, "Vzz_axis": "along c (towards a neighbouring Y)", "isotope": "17O", "quadrupole_coupling_size_MHz": 1.58, "highest_NQR_line_MHz": 0.474}}}, "ground_state": {"method": "r²SCAN", "program": "dft", "energy_above_hull_meV_per_atom": 80, "magnetic_order": "none"}, "notes_on_the_results": {"notes": ["By Löwdin's projections, O's p orbital along the axis of Vzz holds 1.69 electrons, and the two across it 1.65 each on average. These counts move charge from anions to cations, so they compare only between sites with like neighbours, and to about 0.03 electron. In our tests an imbalance of under 0.2 electron followed the gradient poorly.", "At Y1, Y2 and P, a coarser mesh of k-points may change the gradient by up to a quarter, or by 0.04 × 10²¹ V/m² where it is small."]}, "run_times": {"this_property": ["r²SCAN single point with electric field gradients, 2 runs (10 atoms): 17 s (2,048 k-points) and 22 s (864 k-points) on 16 vCPUs.", "r²SCAN single point (10 atoms, 384 k-points): 38 s on 4 vCPUs (Intel Xeon).", "Together these used 13 vCPU-minutes."]}}